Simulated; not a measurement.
{"formula": "Zr4AuC2P", "space_group": "P-6m2", "property": "plasma frequency and Fermi velocity", "method": {"name": "r²SCAN", "program": "The DFT code and BoltzTraP2 26.3.1", "known_error": "In our tests on 28 metals, its plasma frequencies missed the measured ones by 13% in the median and were mostly too high, most of all in the magnets Fe and FeSn, at 1.7 and 2.6 times the measured."}, "notes": ["BoltzTraP2 interpolated the bands from 120 irreducible k-points. The sums over the Fermi surface are at 300 K, without spin–orbit coupling. The plasma frequency is Drude's, unscreened. All electrons are taken to have one mean free path λ, which isn't calculated. Correlations that make electrons heavier are left out."], "structure": {"cell": {"a": 3.417, "c": 12.987}, "sites": [["Zr", "2g", 0, 0, 0.3632], ["Zr", "2h", "1/3", "2/3", 0.1657], ["Au", "1a", 0, 0, 0], ["C", "2i", "2/3", "1/3", 0.2632], ["P", "1d", "1/3", "2/3", 0.5]], "relaxed_in": "r²SCAN", "starting_structure": "a calculated one from the Open Quantum Materials Database"}, "values": {"plasma_frequency_eV": 2.91, "rms_fermi_velocity_1e5_m_per_s": 3.69, "resistivity_times_mean_free_path_1e-16_ohm_m2": 23.7, "lowest_plasma_frequency_eV": 1.71, "highest_plasma_frequency_eV": 3.36, "resistivity_times_mean_free_path_along_best_axis_1e-16_ohm_m2": 17.1, "resistivity_times_mean_free_path_along_worst_axis_1e-16_ohm_m2": 101}, "ground_state": {"method": "r²SCAN", "program": "dft", "energy_above_hull_meV_per_atom": 52, "magnetic_order": "none"}, "notes_on_the_results": {"notes": ["The plasma frequency is 3.36 eV in the ab plane and 1.71 along c, with a root mean square of 2.91. On their own k-mesh, these sums have 0.39 states per eV and atom at the Fermi level.", "The resistivity times λ is 17.1 × 10⁻¹⁶ Ω m² in the ab plane and 101 along c, with a harmonic mean of 23.7."]}, "run_times": {"this_property": ["r²SCAN single point with band energies, 2 runs (8 atoms, 432 k-points): 30 s (bands at 72 k-points) and 37 s (bands at 120 k-points) on 4 vCPUs (Intel Xeon).", "r²SCAN single point with band energies (8 atoms, 432 k-points, bands at 320 k-points): 19 s on 16 vCPUs (Intel Xeon).", "BoltzTraP2, band interpolation and Boltzmann transport, 2 runs (8 atoms, 6 bands): 6 s (72 irreducible k-points) and 7 s (120 irreducible k-points) on 4 vCPUs (AMD EPYC).", "Together these used 10 vCPU-minutes."]}}